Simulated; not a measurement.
{"formula": "LiAgPdF6", "space_group": "P-31c", "property": "spin–orbit splittings at the band edges", "method": {"name": "r²SCAN with spin–orbit coupling", "program": "dft", "known_error": "In our tests on 11 semiconductors with no atom heavier than tellurium, r²SCAN's split-off energies were typically 5% under the measured ones (in Carrier and Wei, arXiv:cond-mat/0403409), while its gaps are usually too narrow, and its spin splittings have had only one test against measurement (Sakano et al., arXiv:1205.3005)."}, "notes": ["The bands, and so the gap, were made self-consistent with spin–orbit coupling, with no atom moved.", "The crystal has an inversion, which with time reversal keeps every level twofold, so no band's spins are split.", "Coordinates of k are in the reciprocal axes of the conventional cell.", "The remaining notes are on the crystal's structure and ground state.", "r²SCAN puts Cu's and Ag's filled d levels too high, so such a compound's gap is typically 1 to 2 eV too narrow, and can close."], "values": {"r²SCAN_gap_without_the_coupling_eV": 1.14, "r²SCAN_gap_with_the_coupling_eV": 1.1, "valence_top_at": "Γ", "conduction_bottom_at": "near k = (0.49, −0.22, 0.36)", "valence_spin_splitting_meV": 0, "valence_spin_splitting_coefficient_α_eV_Å": 0, "conduction_spin_splitting_meV": 0, "conduction_spin_splitting_coefficient_α_eV_Å": 0}, "structure": {"cell": {"a": 5.16, "c": 10.209}, "sites": [["Li", "2c", "1/3", "2/3", 0.25], ["Ag", "2b", 0, 0, 0], ["Pd", "2d", "2/3", "1/3", 0.25], ["F", "12i", 0.0141, 0.3623, 0.6444]], "relaxed_in": "r²SCAN", "starting_structure": "a calculated one from the Alexandria database"}, "ground_state": {"method": "r²SCAN", "program": "dft", "energy_above_hull_meV_per_atom": 1, "magnetic_order": "none"}, "notes_on_the_results": {"notes": ["Without the coupling, neither edge is a threefold level that lies clear of the other bands, so no split-off energy is given."]}, "run_times": {"this_property": ["r²SCAN+SOC single point with band energies (18 atoms, 48 k-points, with a search for the band edges over many further k-points): 16 s on 16 vCPUs (Intel Xeon)."]}}